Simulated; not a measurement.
{"material": "amorphous SiO₂/largely crystalline HfO₂ with an oxide layer of Al, at 3.6×10¹⁴ cations/cm²", "family": "thinner and thicker dipole layers between amorphous silica and largely crystalline hafnia", "design": {"dopant": "Al", "codopant": null, "share": 50, "cations": 4}, "added_cations_1e14_per_cm2": {"Al": 3.63}, "method": "Learned potentials made this structure. NEP89 quenched the two films, and PET-MAD relaxed them, and then, with every mass set to 25 u, melted the middle of the stack at 5000 K, held it at 3200 K for 4.5 ps, cooled it to 1400 K in 9 ps and then to 100 K, and relaxed it. r²SCAN at 500 eV (PAW, Γ point, dipole correction) then relaxed it for up to 12 steps, towards 0.12 eV/Å. Atoms tagged 0 stayed where the potentials put them, and those tagged 2 moved as one body. The undoped stacks' and crystalline oxides' values were calculated beforehand in the DFT code, with the same PAW files. A threshold shift is the vacuum step of a blank, which is the same stack with a layer of HfO₂, less this stack's. The blank's layer has as many cations as this one. What HSE06 adds to the blank is taken from a blank with eight. No cell was tested for whether bonds still join the silica to the hafnia.", "check_against_measurements": "At this dose the method failed its check. With La, Al and Y, mean shifts from the blank were 0.165 V off, where predicting no shift gives 0.166, though the three came out in the measured order. From the stack with no layer, which wasn't the check's zero, they were 0.05 V off. The measured values were interpolated or scaled from other doses, and the other elements and quantities are unchecked at this one. Measured with Al alone, in other stacks: +40 mV for each 10¹⁴/cm² (Suarez-Segovia et al., IEEE Electron Device Letters), and +0.12 V for 0.56 nm of its oxide (Zheng et al., IEEE Transactions on Electron Devices, 2022).", "limits": "There is no silicon channel, gate metal or fixed charge, and the layer was put at the interface by hand. The potentials have no explicit long-range electrostatics. PET-MAD's energies favour large dipoles more than r²SCAN's do, so it probably exaggerates differences between layers. The slab's free faces can set its gap. The melt's height is fixed by an assumed volume for each oxide, which the added thickness mostly repeats.", "note": "This is one small glass. Its step scatters from glass to glass by 0.6 to 1.2 V, depending on the layer, so only the mean of many is a prediction. A state's shares are as the DFT code divides it among the atoms, and another division would give other shares.", "zero_of_the_shifts": "The blank only adds HfO₂ to HfO₂, which should shift nothing, yet its vacuum step lies 0.21 ± 0.05 V from that of the stack with no layer, for an unknown cause. So the zero of these shifts is unsure by about that much, and those from the blank were mostly more negative than the measured ones.", "threshold_shift_of_all_cells_V": {"mean": 0.254, "standard_error": 0.081, "cells": 128, "mean_from_the_stack_with_no_layer": 0.468}, "r2SCAN": {"vacuum_step_hafnia_less_silica_eV": -2.239, "slab_gap_eV": 4.115, "highest_filled_state_shares": {"Si": 0.02, "O": 0.95, "Hf": 0.0, "Al": 0.02}, "lowest_empty_state_shares": {"Si": 0.0, "O": 0.39, "Hf": 0.61, "Al": 0.0}, "threshold_shift_V": 1.078, "largest_force_left_eV_per_angstrom": 0.095, "dopants": {"Al": {"effective_coordination_number": 3.8, "oxygen_bond_angstrom": 1.779, "share_of_its_oxygens_on_Si": 0.71, "share_of_its_oxygens_on_Hf": 0.36}}, "Si_O_Si_bridges": 39, "oxygens_on_one_Si": 18, "O_O_bonds": 0}, "structure_from_the_learned_potentials": {"cell_angstrom": [10.5, 10.5, 28.0], "elements": "Si Si O O Si O O Si O Si Si Si O O O O Si Si O O O O Si O O O O O Si O Si O O O O O Si O Si O Si O O O O O O O O O Si O Si Si Si Si O Si O O O O O Si Si O O O O O O Si O Hf O Hf O O O O O O O O O Hf O Hf Hf O O O O O O Hf Hf O Hf Hf O O O O O O Hf Hf O Hf Hf Hf O O Hf O Hf O O Hf O Hf O O Hf Hf O Hf O O O O O O Hf O O O O Hf O Hf O O Al Al O O O O Al O O Al", "tags": "0110000100011010001011010101101001010110101110000001011100011110110101012221211111212112122112121111211222211121222122222222121122211122112211111111111111", "positions_angstrom": [[4.136, 7.156, 6.518], [8.044, 8.098, 15.378], [5.2, 3.248, 10.821], [8.192, 3.64, 8.836], [0.783, 10.255, 6.17], [3.46, 0.611, 9.202], [5.888, 6.121, 8.736], [2.786, 6.557, 10.968], [10.328, 5.417, 8.114], [1.398, 2.364, 6.663], [1.23, 7.497, 6.089], [5.581, 8.74, 14.092], [9.088, 2.524, 14.141], [1.045, 3.868, 6.239], [3.331, 1.723, 14.079], [9.166, 0.664, 9.035], [3.33, 0.616, 7.594], [4.938, 7.411, 9.133], [0.777, 3.483, 15.191], [4.761, 0.127, 7.055], [7.406, 6.639, 14.791], [9.442, 5.099, 14.115], [5.347, 4.935, 7.714], [3.543, 4.916, 14.55], [4.253, 4.158, 8.623], [5.278, 7.455, 13.121], [7.31, 9.97, 7.27], [10.12, 7.068, 12.224], [9.028, 6.703, 11.122], [4.71, 5.647, 6.398], [8.721, 3.623, 10.361], [0.608, 2.029, 8.044], [0.932, 1.259, 5.534], [1.11, 0.68, 10.322], [3.703, 7.352, 8.076], [3.386, 5.076, 10.982], [5.804, 9.42, 7.339], [2.649, 2.775, 10.276], [10.237, 3.67, 13.931], [8.168, 1.87, 6.889], [10.491, 1.503, 9.459], [9.794, 10.191, 6.766], [7.15, 9.093, 14.425], [5.7, 1.979, 12.959], [1.469, 6.608, 10.014], [0.265, 6.257, 5.645], [1.03, 7.616, 7.718], [5.348, 8.243, 6.271], [2.071, 10.156, 7.188], [5.714, 8.797, 8.842], [7.937, 3.423, 7.262], [7.667, 2.943, 11.387], [8.584, 0.428, 7.513], [2.656, 1.173, 10.458], [3.868, 3.816, 10.146], [6.089, 0.4, 17.634], [6.418, 3.913, 7.086], [10.377, 4.962, 6.552], [2.784, 7.264, 5.661], [4.092, 7.455, 10.529], [7.558, 7.057, 11.665], [0.742, 4.227, 12.783], [5.143, 1.212, 18.656], [0.256, 6.779, 8.883], [4.371, 1.024, 13.076], [9.416, 7.223, 18.962], [2.973, 2.084, 6.965], [9.475, 7.374, 9.672], [0.846, 8.879, 5.318], [10.057, 2.722, 10.402], [8.918, 4.305, 6.307], [6.232, 3.254, 12.059], [3.495, 0.343, 22.618], [10.114, 7.341, 21.154], [5.981, 2.091, 20.854], [5.741, 4.158, 17.328], [5.978, 5.59, 20.861], [4.376, 7.477, 18.914], [6.291, 4.653, 12.86], [4.601, 3.982, 19.022], [1.234, 6.622, 14.71], [4.301, 2.929, 16.638], [0.729, 9.089, 20.862], [7.594, 8.376, 16.948], [0.727, 5.592, 20.867], [0.664, 7.121, 16.634], [7.257, 3.948, 15.782], [2.202, 2.092, 22.246], [8.462, 1.926, 18.619], [8.743, 3.84, 22.623], [8.704, 2.096, 20.658], [7.46, 0.077, 18.521], [0.446, 8.95, 17.66], [3.457, 2.098, 20.662], [2.553, 0.271, 18.657], [10.114, 3.841, 21.151], [3.273, 2.109, 18.458], [2.018, 3.741, 18.88], [8.498, 5.391, 18.634], [0.572, 3.602, 17.326], [5.979, 9.09, 20.859], [9.82, 3.777, 19.009], [7.292, 3.618, 18.587], [3.455, 9.089, 20.665], [3.492, 3.84, 22.62], [8.701, 5.59, 20.666], [2.2, 5.59, 22.251], [2.546, 8.846, 18.384], [1.661, 5.283, 16.965], [5.522, 7.554, 17.272], [2.2, 9.089, 22.249], [9.093, 9.147, 18.453], [8.743, 0.344, 22.613], [8.742, 7.341, 22.624], [7.45, 9.089, 22.247], [1.712, 7.061, 18.849], [10.118, 0.341, 21.146], [6.302, 3.84, 22.672], [3.452, 5.59, 20.664], [7.451, 2.092, 22.243], [3.492, 7.34, 22.619], [4.867, 0.342, 21.148], [6.304, 0.343, 22.672], [1.052, 3.839, 22.678], [3.013, 5.532, 18.56], [7.449, 5.59, 22.249], [9.504, 5.41, 16.83], [2.85, 3.169, 15.235], [1.054, 0.342, 22.672], [1.052, 7.343, 22.682], [6.301, 7.341, 22.675], [6.824, 6.012, 17.733], [9.87, 0.437, 19.067], [6.845, 1.389, 16.521], [4.864, 3.84, 21.147], [8.704, 9.087, 20.664], [4.439, 5.744, 16.995], [2.579, 7.926, 16.481], [0.73, 2.093, 20.859], [4.864, 7.339, 21.148], [9.353, 2.333, 16.877], [3.235, 6.785, 14.526], [4.866, 7.971, 15.367], [1.934, 2.206, 16.882], [6.643, 6.34, 12.931], [8.086, 2.362, 15.597], [5.242, 9.588, 17.294], [3.503, 0.715, 11.744], [9.063, 5.1, 10.846], [2.369, 6.798, 12.548], [8.357, 5.276, 15.429], [9.618, 7.982, 15.476], [4.837, 10.077, 13.652], [0.623, 6.017, 13.125]]}, "structure_after_r2SCAN": {"cell_angstrom": [10.5, 10.5, 28.0], "elements": "Si Si O O Si O O Si O Si Si Si O O O O Si Si O O O O Si O O O O O Si O Si O O O O O Si O Si O Si O O O O O O O O O Si O Si Si Si Si O Si O O O O O Si Si O O O O O O Si O Hf O Hf O O O O O O O O O Hf O Hf Hf O O O O O O Hf Hf O Hf Hf O O O O O O Hf Hf O Hf Hf Hf O O Hf O Hf O O Hf O Hf O O Hf Hf O Hf O O O O O O Hf O O O O Hf O Hf O O Al Al O O O O Al O O Al", "tags": "0110000100011010001011010101101001010110101110000001011100011110110101012221211111212112122112121111211222211121222122222222121122211122112211111111111111", "positions_angstrom": [[4.136, 7.156, 6.518], [7.929, 8.251, 15.358], [5.174, 3.269, 10.825], [8.192, 3.64, 8.836], [0.783, 10.255, 6.17], [3.46, 0.611, 9.202], [5.888, 6.121, 8.736], [2.776, 6.574, 10.958], [10.328, 5.417, 8.114], [1.398, 2.364, 6.663], [1.23, 7.497, 6.089], [5.501, 8.844, 14.056], [8.954, 2.707, 14.158], [1.045, 3.868, 6.239], [3.304, 1.864, 14.091], [9.166, 0.664, 9.035], [3.33, 0.616, 7.594], [4.938, 7.411, 9.133], [0.648, 3.657, 15.216], [4.761, 0.127, 7.055], [7.292, 6.785, 14.795], [9.354, 5.276, 14.141], [5.347, 4.935, 7.714], [3.437, 5.029, 14.528], [4.253, 4.158, 8.623], [5.217, 7.538, 13.106], [7.31, 9.97, 7.27], [10.069, 7.152, 12.189], [8.988, 6.741, 11.092], [4.71, 5.647, 6.398], [8.712, 3.648, 10.361], [0.608, 2.029, 8.044], [0.932, 1.259, 5.534], [1.098, 0.698, 10.319], [3.703, 7.352, 8.076], [3.367, 5.089, 10.994], [5.804, 9.42, 7.339], [2.623, 2.803, 10.236], [10.117, 3.837, 13.946], [8.168, 1.87, 6.889], [10.479, 1.518, 9.458], [9.794, 10.191, 6.766], [7.06, 9.23, 14.375], [5.675, 2.042, 12.972], [1.458, 6.608, 10.016], [0.265, 6.257, 5.645], [1.03, 7.616, 7.718], [5.348, 8.243, 6.271], [2.071, 10.156, 7.188], [5.714, 8.797, 8.842], [7.937, 3.423, 7.262], [7.648, 2.988, 11.396], [8.584, 0.428, 7.513], [2.637, 1.205, 10.433], [3.848, 3.838, 10.14], [5.937, 0.598, 17.599], [6.418, 3.913, 7.086], [10.377, 4.962, 6.552], [2.784, 7.264, 5.661], [4.092, 7.457, 10.527], [7.51, 7.089, 11.635], [0.654, 4.355, 12.811], [5.019, 1.47, 18.598], [0.256, 6.779, 8.883], [4.318, 1.131, 13.08], [9.218, 7.452, 18.998], [2.973, 2.084, 6.965], [9.46, 7.387, 9.641], [0.846, 8.879, 5.318], [10.042, 2.74, 10.406], [8.918, 4.305, 6.307], [6.211, 3.307, 12.054], [3.266, 0.556, 22.631], [9.886, 7.554, 21.168], [5.752, 2.304, 20.868], [5.578, 4.385, 17.335], [5.75, 5.803, 20.875], [4.209, 7.676, 18.935], [6.247, 4.717, 12.849], [4.427, 4.21, 19.024], [1.182, 6.812, 14.684], [4.145, 3.152, 16.638], [0.501, 9.302, 20.875], [7.462, 8.569, 16.916], [0.498, 5.805, 20.881], [0.568, 7.337, 16.589], [7.124, 4.144, 15.809], [1.973, 2.305, 22.26], [8.274, 2.132, 18.627], [8.514, 4.053, 22.636], [8.475, 2.309, 20.672], [7.288, 0.267, 18.509], [0.294, 9.154, 17.661], [3.228, 2.311, 20.676], [2.439, 0.482, 18.695], [9.886, 4.054, 21.164], [3.122, 2.323, 18.455], [1.848, 3.948, 18.884], [8.336, 5.606, 18.639], [0.424, 3.803, 17.34], [5.751, 9.303, 20.872], [9.644, 3.986, 19.026], [7.125, 3.835, 18.587], [3.226, 9.302, 20.679], [3.264, 4.053, 22.634], [8.472, 5.803, 20.679], [1.972, 5.803, 22.264], [2.372, 9.055, 18.407], [1.507, 5.491, 16.97], [5.358, 7.761, 17.282], [1.972, 9.302, 22.263], [8.937, 9.354, 18.434], [8.515, 0.556, 22.626], [8.513, 7.554, 22.638], [7.221, 9.302, 22.26], [1.534, 7.266, 18.864], [9.889, 0.554, 21.159], [6.073, 4.052, 22.685], [3.223, 5.803, 20.678], [7.223, 2.305, 22.256], [3.263, 7.553, 22.632], [4.639, 0.554, 21.161], [6.076, 0.556, 22.685], [0.823, 4.052, 22.691], [2.842, 5.751, 18.557], [7.221, 5.802, 22.262], [9.358, 5.624, 16.849], [2.716, 3.298, 15.219], [0.826, 0.555, 22.686], [0.823, 7.556, 22.695], [6.073, 7.554, 22.688], [6.654, 6.236, 17.778], [9.676, 0.652, 19.079], [6.712, 1.546, 16.472], [4.635, 4.053, 21.16], [8.475, 9.3, 20.677], [4.273, 5.967, 16.973], [2.475, 8.136, 16.519], [0.501, 2.306, 20.872], [4.636, 7.552, 21.162], [9.184, 2.554, 16.898], [3.182, 6.901, 14.505], [4.779, 8.112, 15.346], [1.786, 2.389, 16.896], [6.58, 6.41, 12.905], [7.94, 2.553, 15.598], [5.08, 9.782, 17.295], [3.46, 0.804, 11.756], [9.036, 5.131, 10.843], [2.347, 6.854, 12.53], [8.25, 5.442, 15.439], [9.503, 8.152, 15.456], [4.722, 10.167, 13.658], [0.588, 6.15, 13.109]]}, "run_times": ["melt and quench of 2 cells with the learned potential PET-MAD, 64 runs (154 atoms): 1,910 to 7,190 s each on 4 vCPUs (AMD EPYC, Intel Xeon).", "r²SCAN relaxation, 128 runs (154 atoms): 103 to 840 s each on 16 vCPUs (AMD EPYC, Intel Xeon).", "HSE06 single point, 4 runs (154 atoms): 361 to 595 s each on 16 vCPUs (AMD EPYC)."]}